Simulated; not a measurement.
{"formula": "LaAuO2", "space_group": "Immm", "property": "electronic permittivity and Born charges", "method": {"name": "HSE06 perturbation theory, with the ions held, on the structure from r²SCAN", "program": "dft", "known_error": "In our tests of HSE06 on 19 crystals without moments, the electronic permittivity was typically 2% from the measured one, and at worst 35% too low."}, "notes": ["The indices and the reflectance, at normal incidence, hold well below the gap and above the vibrations, and the polarisability is by Clausius and Mossotti's relation. A single permittivity is a mean over directions, and the single index and the reflectance follow from the mean electronic permittivity. The principal indices are listed lowest first, and the birefringence is their spread.", "Tensors have x along a and y in the plane of a and b, and a Born tensor is that of the atom at its site's listed position, with a row for each direction of the field.", "The structure's stability wasn't tested in HSE06.", "The values leave out spin–orbit coupling.", "The remaining notes are on the crystal's structure and ground state.", "In our tests on compounds of Rh, Ir, Pd, Pt or Au with oxygen or a halogen, the gap in r²SCAN was typically 30 to 50% narrower than HSE06's, which may itself be too wide.", "With spin–orbit coupling a gap in r²SCAN is usually too narrow, so it needn't be nearer the real one than the gap without."], "caution": "Some of these results are doubtful; see the notes after them.", "structure": {"cell": {"a": 3.843, "b": 6.301, "c": 12.372}, "sites": [["La", "4i", 0, 0, 0.3016], ["Au", "4g", 0, 0.247, 0], ["O", "8l", 0, 0.2596, 0.1627]], "relaxed_in": "r²SCAN", "starting_structure": "a calculated one from the Alexandria database"}, "values": {"electronic_permittivity": 4.86, "refractive_index": 2.2, "principal_refractive_indices": [2.059, 2.179, 2.363], "birefringence": 0.304, "reflectance_below_the_gap": 0.141, "electronic_polarisability_Å3_per_formula_unit": 10.1, "electronic_permittivity_tensor": [[4.24, 0, 0], [0, 5.58, 0], [0, 0, 4.75]], "born_charges_e": [{"site": "La", "mean": 4.21, "tensor": [[4.29, 0, 0], [0, 4.42, 0], [0, 0, 3.91]]}, {"site": "Au", "mean": 0.44, "tensor": [[-0.59, 0, 0], [0, -0.11, 0], [0, 0, 2.02]]}, {"site": "O", "mean": -2.32, "tensor": [[-1.85, 0, 0], [0, -2.16, 0.46], [0, 0.4, -2.96]]}]}, "ground_state": {"method": "r²SCAN", "program": "dft", "energy_above_hull_meV_per_atom": 76, "magnetic_order": "none"}, "notes_on_the_results": {"notes": ["Those differ slightly, which adds to the error of any difference between the runs, and can by itself fail a check.", "The field's first k-mesh was too coarse, so HSE06's response is from a finer one.", "The remaining notes are on the crystal's structure and ground state.", "Another structure of this formula, one from the Materials Project in space group P6_3/mmc, lies 14 meV per atom below the crystal."]}, "run_times": {"this_property": ["HSE06 single point (8 atoms, 45 k-points): 15 s on 16 vCPUs (Intel Xeon).", "HSE06 DFPT permittivity and Born charges with their ground state (8 atoms, 45 k-points): 8.1 min on 16 vCPUs (Intel Xeon).", "r²SCAN DFPT permittivity and Born charges with their ground state (8 atoms, 45 k-points): 2.5 min on 4 vCPUs (Intel Xeon).", "r²SCAN DFPT permittivity and Born charges with their ground state (8 atoms, 120 k-points, 360-point k-mesh for the density and further k-points of its own for the field's response): 79 s on 16 vCPUs (AMD EPYC).", "HSE06 DFPT permittivity and Born charges with their ground state (8 atoms, 135 k-points, further k-points of its own for the field's response): 6.6 min on 32 vCPUs (Intel Xeon).", "Together these used 6.3 vCPU-hours."]}}